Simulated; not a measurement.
{"material": "amorphous SiO₂/largely crystalline HfO₂ with an oxide layer of 75% Ti and 25% Nb", "family": "dipole layers between amorphous silica and largely crystalline hafnia", "design": {"dopant": "Ti", "codopant": "Nb", "share": 25}, "added_cations_1e14_per_cm2": {"Nb": 1.81, "Ti": 5.44}, "method": "Learned potentials made this structure. NEP89 quenched the two films, and PET-MAD relaxed them, and then, with every mass set to 25 u, melted the middle of the stack at 5000 K, held it at 3200 K for 4.5 ps, cooled it to 1400 K in 9 ps and then to 100 K, and relaxed it. r²SCAN at 500 eV (PAW, Γ point, dipole correction) then relaxed it for up to 12 steps, towards 0.12 eV/Å. Atoms tagged 0 stayed where the potentials put them, and those tagged 2 moved as one body. The undoped stacks' and crystalline oxides' values were calculated beforehand in the DFT code, with the same PAW files. A threshold shift is the vacuum step of a blank, which is the same stack with a layer of HfO₂, less this stack's.", "check_against_measurements": "This method missed its check: for six elements, differences between mean shifts were 0.32 V off, where 0.25 was allowed and predicting no change gives 0.44. That supports a large change's direction, and not its size. The other quantities are unchecked. No measured shift was compared for Nb. Measured with Ti alone, in other stacks: about +0.25 V for 1 nm of its oxide (Maeng et al., Applied Physics Letters 96, 082905, 2010).", "limits": "There is no silicon channel, gate metal or fixed charge, and the layer was put at the interface by hand. The potentials have no explicit long-range electrostatics. PET-MAD's energies favour large dipoles more than r²SCAN's do, so it probably exaggerates differences between layers. The slab's free faces can set its gap. The melt's height is fixed by an assumed volume for each oxide, which the added thickness mostly repeats.", "note": "This is one small glass. Its step scatters from glass to glass by 0.6 to 1.2 V, depending on the layer, so only the mean of many is a prediction. A state's shares are as the DFT code divides it among the atoms, and another division would give other shares.", "zero_of_the_shifts": "The blank only adds HfO₂ to HfO₂, which should shift nothing, yet its vacuum step lies 0.26 ± 0.05 V from that of the stack with no layer, for an unknown cause. So the zero of these shifts is unsure by about that much, and those from the blank were mostly more negative than the measured ones. This layer's mean shift is negative from the blank and positive from the stack with no layer, so the calculation doesn't show which way it moves a threshold.", "threshold_shift_of_all_cells_V": {"mean": -0.107, "standard_error": 0.066, "cells": 125, "mean_from_the_stack_with_no_layer": 0.155}, "r2SCAN": {"vacuum_step_hafnia_less_silica_eV": -1.087, "slab_gap_eV": 2.595, "highest_filled_state_shares": {"Si": 0.0, "O": 0.95, "Hf": 0.05, "Ti": 0.0, "Nb": 0.0}, "lowest_empty_state_shares": {"Si": 0.0, "O": 0.19, "Hf": 0.01, "Ti": 0.75, "Nb": 0.05}, "threshold_shift_V": -0.766, "largest_force_left_eV_per_angstrom": 0.07, "dopants": {"Nb": {"effective_coordination_number": 5.07, "oxygen_bond_angstrom": 1.938, "share_of_its_oxygens_on_Si": 0.09, "share_of_its_oxygens_on_Hf": 0.64}, "Ti": {"effective_coordination_number": 4.1, "oxygen_bond_angstrom": 1.844, "share_of_its_oxygens_on_Si": 0.32, "share_of_its_oxygens_on_Hf": 0.45}}, "Si_O_Si_bridges": 43, "oxygens_on_one_Si": 10, "O_O_bonds": 0}, "structure_from_the_learned_potentials": {"cell_angstrom": [10.5, 10.5, 29.0], "elements": "Si Si Si O O O O O Si O O O O O O O O O Si O Si O O O Si O O O O O Si O Si O O Si Si O Si Si Si O O O Si O O O Si O O Si O Si Si O O O O O O O O Si O O O Si Si O Si Si Hf O O Hf Hf O Hf O O O O O O Hf O Hf O Hf Hf O O Hf Hf O O O O Hf O O Hf O O O O Hf Hf Hf O Hf O O O O O Hf O O O O O Hf O Hf Hf O Hf O O O Hf O Hf O O O O O Hf O O O O O O O O O O Ti O O O O Ti O O Ti Nb O Nb O Ti Ti O O Ti", "tags": "1010001100100101101101001010101101011000111101100110110100011001010110001221222122211212222212121222111211211122111121211121212211112222212111211111111111111111111111111", "positions_angstrom": [[4.833, 8.388, 11.092], [5.356, 6.507, 5.799], [5.612, 1.484, 9.082], [4.18, 5.397, 5.638], [1.628, 4.806, 5.567], [1.114, 8.47, 7.733], [5.536, 9.691, 11.796], [4.856, 2.224, 10.301], [8.049, 5.33, 6.011], [6.78, 2.412, 8.464], [9.713, 0.17, 12.926], [6.089, 2.103, 5.947], [2.906, 4.525, 7.862], [4.166, 1.395, 14.166], [0.042, 10.028, 5.935], [7.73, 1.105, 11.491], [9.57, 2.779, 12.325], [6.75, 5.894, 5.206], [2.816, 5.563, 9.093], [7.976, 9.08, 11.531], [1.043, 8.726, 6.141], [5.548, 8.017, 9.684], [2.514, 9.02, 5.582], [9.442, 9.755, 8.267], [0.753, 1.936, 9.383], [4.476, 9.098, 7.485], [5.579, 5.446, 13.873], [7.927, 3.803, 6.519], [3.294, 8.667, 10.728], [8.487, 1.21, 6.716], [0.272, 4.922, 10.47], [2.378, 1.888, 9.55], [0.017, 8.71, 8.891], [0.444, 5.23, 12.094], [3.513, 2.834, 5.925], [3.376, 2.887, 10.426], [9.349, 1.259, 11.772], [0.571, 7.324, 5.481], [4.574, 1.642, 6.298], [4.758, 7.742, 8.319], [6.943, 10.23, 11.051], [10.283, 1.141, 10.439], [6.345, 0.117, 9.576], [8.081, 2.59, 14.593], [0.358, 5.767, 5.92], [0.576, 3.469, 9.878], [0.786, 9.179, 10.227], [5.62, 6.753, 7.382], [9.351, 6.058, 8.445], [1.407, 5.922, 9.825], [9.291, 5.142, 9.792], [4.083, 9.208, 5.904], [4.925, 7.027, 11.928], [1.446, 6.243, 12.976], [9.804, 0.37, 7.138], [9.593, 7.459, 9.186], [4.896, 7.964, 5.18], [0.142, 5.61, 7.54], [4.504, 1.344, 7.903], [9.29, 8.238, 15.143], [2.977, 5.673, 13.013], [0.369, 1.413, 7.843], [4.37, 0.25, 5.481], [4.388, 6.403, 13.313], [9.456, 5.36, 5.184], [1.364, 7.732, 12.328], [3.315, 7.041, 8.486], [1.864, 8.976, 11.403], [7.109, 6.013, 13.965], [8.207, 6.273, 7.331], [3.06, 4.377, 6.239], [7.349, 2.369, 6.928], [8.13, 4.918, 19.646], [9.802, 5.169, 23.764], [6.306, 7.976, 23.819], [6.241, 7.509, 18.574], [1.056, 9.127, 23.388], [9.804, 10.419, 23.765], [8.053, 3.877, 23.393], [1.372, 1.64, 14.231], [1.054, 7.657, 21.998], [1.052, 5.133, 21.806], [2.803, 5.17, 23.759], [9.913, 9.021, 19.616], [4.708, 9.934, 15.794], [2.804, 1.294, 22.289], [4.446, 0.924, 18.072], [8.056, 9.126, 23.392], [6.301, 2.727, 23.82], [6.303, 1.29, 22.295], [1.053, 3.877, 23.387], [8.052, 2.406, 22.006], [9.951, 3.724, 19.761], [2.805, 6.543, 22.29], [9.738, 2.178, 18.468], [4.562, 10.383, 21.807], [4.615, 8.72, 18.231], [2.805, 7.98, 23.815], [4.559, 5.134, 21.808], [4.554, 3.877, 23.39], [4.547, 3.383, 18.239], [2.747, 6.329, 20.164], [0.992, 10.12, 19.786], [8.055, 7.656, 22.003], [6.307, 6.285, 20.213], [7.65, 6.053, 18.057], [8.053, 5.13, 21.809], [3.028, 7.484, 18.446], [8.17, 9.974, 19.576], [2.767, 2.261, 18.496], [4.556, 7.658, 22.001], [9.802, 1.291, 22.292], [6.395, 9.026, 19.948], [6.344, 3.799, 19.942], [2.878, 2.702, 11.956], [6.239, 1.048, 20.081], [8.053, 10.381, 21.81], [6.296, 2.327, 18.517], [6.303, 5.167, 23.767], [2.626, 3.793, 19.816], [4.613, 6.199, 18.256], [1.934, 8.183, 16.853], [1.052, 10.382, 21.805], [8.546, 9.178, 13.506], [9.807, 7.979, 23.816], [4.569, 10.157, 19.68], [4.558, 9.127, 23.39], [1.052, 2.406, 21.998], [0.992, 5.075, 19.637], [10.028, 6.542, 17.188], [7.378, 10.248, 14.768], [9.821, 6.18, 20.149], [6.305, 6.541, 22.293], [4.554, 2.408, 22.0], [9.803, 6.542, 22.291], [6.304, 10.417, 23.768], [2.805, 10.42, 23.758], [1.033, 6.36, 14.525], [2.802, 2.729, 23.813], [1.861, 5.812, 17.788], [4.547, 4.822, 19.712], [2.906, 1.044, 20.168], [9.804, 2.729, 23.817], [2.662, 9.02, 19.733], [2.778, 2.075, 16.377], [0.911, 3.322, 17.634], [3.508, 4.511, 10.175], [4.231, 7.642, 14.36], [8.062, 3.348, 18.166], [0.045, 3.921, 14.906], [7.894, 5.785, 15.367], [9.087, 3.816, 13.689], [7.004, 7.665, 13.745], [2.147, 10.29, 12.292], [7.966, 8.601, 17.889], [8.007, 0.835, 17.986], [5.646, 8.603, 15.023], [6.282, 7.648, 16.339], [1.052, 0.938, 18.31], [4.445, 1.182, 15.961], [0.841, 2.511, 15.81], [8.067, 5.171, 12.96], [8.446, 7.245, 16.56], [9.671, 1.027, 20.141], [7.84, 1.264, 15.795], [2.723, 1.315, 13.085], [6.189, 1.881, 16.338], [9.776, 1.584, 16.311], [1.116, 6.714, 16.34]]}, "structure_after_r2SCAN": {"cell_angstrom": [10.5, 10.5, 29.0], "elements": "Si Si Si O O O O O Si O O O O O O O O O Si O Si O O O Si O O O O O Si O Si O O Si Si O Si Si Si O O O Si O O O Si O O Si O Si Si O O O O O O O O Si O O O Si Si O Si Si Hf O O Hf Hf O Hf O O O O O O Hf O Hf O Hf Hf O O Hf Hf O O O O Hf O O Hf O O O O Hf Hf Hf O Hf O O O O O Hf O O O O O Hf O Hf Hf O Hf O O O Hf O Hf O O O O O Hf O O O O O O O O O O Ti O O O O Ti O O Ti Nb O Nb O Ti Ti O O Ti", "tags": "1010001100100101101101001010101101011000111101100110110100011001010110001221222122211212222212121222111211211122111121211121212211112222212111211111111111111111111111111", "positions_angstrom": [[4.784, 8.316, 11.127], [5.356, 6.507, 5.799], [5.604, 1.485, 9.09], [4.18, 5.397, 5.638], [1.628, 4.806, 5.567], [1.114, 8.47, 7.733], [5.467, 9.642, 11.806], [4.831, 2.219, 10.306], [8.049, 5.33, 6.011], [6.78, 2.412, 8.464], [9.584, 0.128, 12.947], [6.089, 2.103, 5.947], [2.906, 4.525, 7.862], [3.874, 1.449, 14.13], [0.042, 10.028, 5.935], [7.659, 1.057, 11.472], [9.413, 2.756, 12.308], [6.75, 5.894, 5.206], [2.81, 5.561, 9.093], [7.901, 9.03, 11.585], [1.043, 8.726, 6.141], [5.492, 8.054, 9.696], [2.514, 9.02, 5.582], [9.442, 9.755, 8.267], [0.725, 1.916, 9.396], [4.476, 9.098, 7.485], [5.311, 5.491, 13.952], [7.927, 3.803, 6.519], [3.203, 8.502, 10.926], [8.487, 1.21, 6.716], [0.235, 4.906, 10.448], [2.354, 1.875, 9.548], [0.017, 8.71, 8.891], [0.318, 5.245, 12.054], [3.513, 2.834, 5.925], [3.351, 2.89, 10.413], [9.266, 1.223, 11.776], [0.571, 7.324, 5.481], [4.574, 1.642, 6.298], [4.758, 7.742, 8.319], [6.876, 10.176, 11.063], [10.246, 1.128, 10.465], [6.297, 0.098, 9.585], [7.67, 2.51, 14.465], [0.358, 5.767, 5.92], [0.54, 3.448, 9.876], [0.79, 9.203, 10.204], [5.62, 6.753, 7.382], [9.351, 6.058, 8.445], [1.394, 5.896, 9.823], [9.261, 5.12, 9.761], [4.083, 9.208, 5.904], [4.982, 6.899, 11.858], [1.257, 6.274, 12.951], [9.804, 0.37, 7.138], [9.601, 7.454, 9.196], [4.896, 7.964, 5.18], [0.142, 5.61, 7.54], [4.504, 1.344, 7.903], [9.267, 8.062, 15.21], [2.806, 5.79, 12.889], [0.369, 1.413, 7.843], [4.37, 0.25, 5.481], [4.232, 6.454, 13.222], [9.456, 5.36, 5.184], [1.07, 7.792, 12.377], [3.315, 7.041, 8.486], [1.756, 8.958, 11.463], [6.864, 5.997, 13.961], [8.207, 6.273, 7.331], [3.06, 4.377, 6.239], [7.349, 2.369, 6.928], [7.674, 4.964, 19.557], [9.312, 5.251, 23.635], [5.816, 8.058, 23.691], [5.754, 7.596, 18.452], [0.566, 9.209, 23.26], [9.314, 10.501, 23.636], [7.563, 3.959, 23.264], [1.046, 1.776, 14.109], [0.564, 7.74, 21.869], [0.562, 5.215, 21.677], [2.313, 5.252, 23.631], [9.447, 9.107, 19.517], [4.492, 9.997, 15.712], [2.314, 1.376, 22.161], [4.011, 1.001, 17.965], [7.566, 9.208, 23.264], [5.811, 2.809, 23.692], [5.813, 1.372, 22.166], [0.563, 3.96, 23.259], [7.562, 2.488, 21.878], [9.514, 3.819, 19.613], [2.315, 6.626, 22.161], [9.298, 2.262, 18.344], [4.072, 10.465, 21.678], [4.152, 8.813, 18.094], [2.315, 8.062, 23.686], [4.069, 5.216, 21.679], [4.064, 3.959, 23.261], [4.09, 3.467, 18.134], [2.256, 6.442, 20.009], [0.525, 10.208, 19.66], [7.565, 7.738, 21.875], [5.79, 6.375, 20.085], [7.154, 6.097, 17.976], [7.563, 5.212, 21.681], [2.548, 7.583, 18.273], [7.703, 10.047, 19.467], [2.309, 2.362, 18.39], [4.066, 7.74, 21.873], [9.312, 1.373, 22.164], [5.92, 9.11, 19.825], [5.868, 3.885, 19.832], [2.776, 2.759, 11.922], [5.778, 1.124, 19.96], [7.563, 10.463, 21.681], [5.835, 2.421, 18.419], [5.813, 5.25, 23.638], [2.137, 3.923, 19.656], [4.131, 6.286, 18.106], [1.428, 8.373, 16.724], [0.562, 10.465, 21.677], [8.497, 9.084, 13.555], [9.317, 8.061, 23.687], [4.097, 10.226, 19.562], [4.068, 9.209, 23.262], [0.562, 2.488, 21.87], [0.509, 5.222, 19.451], [9.556, 6.47, 17.286], [7.214, 10.14, 14.752], [9.323, 6.264, 20.037], [5.815, 6.623, 22.165], [4.064, 2.49, 21.872], [9.313, 6.624, 22.163], [5.814, 10.499, 23.64], [2.315, 10.502, 23.63], [0.848, 6.3, 14.502], [2.312, 2.812, 23.685], [1.367, 5.995, 17.599], [4.068, 4.929, 19.58], [2.432, 1.135, 20.039], [9.314, 2.811, 23.688], [2.186, 9.112, 19.577], [2.381, 2.12, 16.285], [0.494, 3.405, 17.508], [3.515, 4.511, 10.161], [4.065, 7.829, 14.081], [7.607, 3.41, 18.073], [-0.397, 3.943, 14.857], [7.597, 5.717, 15.371], [8.717, 3.738, 13.626], [6.902, 7.65, 13.768], [2.011, 10.307, 12.298], [7.522, 8.649, 17.794], [7.582, 0.893, 17.842], [5.453, 8.709, 14.902], [5.892, 7.654, 16.221], [0.595, 1.025, 18.176], [4.086, 1.221, 15.932], [0.461, 2.542, 15.725], [7.77, 5.146, 12.919], [8.044, 7.201, 16.571], [9.195, 1.115, 20.007], [7.459, 1.244, 15.746], [2.463, 1.396, 13.046], [5.799, 1.948, 16.247], [9.369, 1.607, 16.192], [0.522, 6.964, 16.188]]}, "run_times": ["melt and quench of 2 cells with the learned potential PET-MAD, 64 runs (169 atoms): 2,472 to 5,498 s each on 4 vCPUs (AMD EPYC, Intel Xeon).", "r²SCAN relaxation, 127 runs (169 atoms): 113 to 826 s each on 16 vCPUs (AMD EPYC, Intel Xeon).", "HSE06 single point, 4 runs (169 atoms): 507 to 950 s each on 16 vCPUs (AMD EPYC, Intel Xeon)."]}